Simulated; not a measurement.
{"formula": "LaAg3Ga2", "space_group": "Cmmm", "property": "electric field gradients and quadrupole couplings", "method": {"name": "r²SCAN", "program": "dft", "known_error": "In our tests on 74 crystals, 83 quadrupole couplings of various elements lay typically 10% from the measured ones, and within 25% four times in five, though small ones can be far off."}, "notes": ["The gradients are for atoms at rest. Vzz is the tensor's principal value of largest size. A coupling is the size of eQVzz/h, for the isotope's tabulated quadrupole moment Q (Stone, IAEA, INDC(NDS)-0833, 2021). A site's number counts its element's sites in the structure's order."], "caution": "Some of these results are doubtful; see the notes after them.", "values": {"sites": {"La": {"Vzz_1e21_V_per_m2": 5.16, "asymmetry": 0.24, "isotope": "139La", "quadrupole_coupling_size_MHz": 25.7, "highest_NQR_line_MHz": 5.48}, "Ag1": {"Vzz_1e21_V_per_m2": 3.96, "asymmetry": 0.84}, "Ag2": {"Vzz_1e21_V_per_m2": -6.06, "asymmetry": 0.05}, "Ga": {"Vzz_1e21_V_per_m2": 3.52, "asymmetry": 0.2, "Vzz_axis": "at 16° to its shortest bond (to Ga)", "isotope": "69Ga", "quadrupole_coupling_size_MHz": 14.5, "highest_NQR_line_MHz": 7.32}}}, "structure": {"cell": {"a": 5.481, "b": 9.727, "c": 4.521}, "sites": [["La", "2a", 0, 0, 0], ["Ag", "2c", 0.5, 0, 0.5], ["Ag", "4i", 0, 0.3256, 0], ["Ga", "4f", 0.25, 0.25, 0.5]], "relaxed_in": "r²SCAN", "starting_structure": "a guess, made by putting other elements into another crystal's structure, and relaxing or resizing it with learned potentials"}, "ground_state": {"method": "r²SCAN", "program": "dft", "energy_above_hull_meV_per_atom": 77, "magnetic_order": "none"}, "notes_on_the_results": {"notes": ["By Löwdin's projections, Ga's p orbital along the axis of Vzz holds 0.76 electrons, and the two across it 0.93 each on average. These counts move charge from anions to cations, so they compare only between sites with like neighbours, and to about 0.03 electron. In our tests an imbalance of under 0.2 electron followed the gradient poorly.", "At La, Ag1 and Ag2, a coarser mesh of k-points may change the gradient by up to a quarter, or by 0.04 × 10²¹ V/m² where it is small.", "Where the asymmetry is near 1, Vzz's sign and axis say little."]}, "run_times": {"this_property": ["r²SCAN single point with electric field gradients (6 atoms, 3,120 k-points): 19 s on 16 vCPUs (AMD EPYC).", "r²SCAN single point with electric field gradients (6 atoms, 1,536 k-points): 36 s on 4 vCPUs (AMD EPYC).", "r²SCAN single point (6 atoms, 768 k-points): 28 s on 4 vCPUs (AMD EPYC).", "Together these used 9.3 vCPU-minutes."]}}